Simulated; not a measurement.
{"formula": "YPd6Sn", "space_group": "P4/mmm", "property": "plasma frequency and Fermi velocity", "method": {"name": "r²SCAN", "program": "The DFT code and BoltzTraP2 26.3.1", "known_error": "In our tests on 28 metals, its plasma frequencies missed the measured ones by 13% in the median and were mostly too high, most of all in the magnets Fe and FeSn, at 1.7 and 2.6 times the measured."}, "notes": ["BoltzTraP2 interpolated the bands from 369 irreducible k-points. The sums over the Fermi surface are at 300 K, without spin–orbit coupling. The plasma frequency is Drude's, unscreened. All electrons are taken to have one mean free path λ, which isn't calculated. Correlations that make electrons heavier are left out."], "structure": {"cell": {"a": 4.069, "c": 8.025}, "sites": [["Y", "1a", 0, 0, 0], ["Pd", "1c", 0.5, 0.5, 0], ["Pd", "1d", 0.5, 0.5, 0.5], ["Pd", "4i", 0, 0.5, 0.2595], ["Sn", "1b", 0, 0, 0.5]], "relaxed_in": "r²SCAN", "starting_structure": "a calculated one from the Alexandria database"}, "values": {"plasma_frequency_eV": 3.74, "rms_fermi_velocity_1e5_m_per_s": 6.57, "resistivity_times_mean_free_path_1e-16_ohm_m2": 24.2, "lowest_plasma_frequency_eV": 3.69, "highest_plasma_frequency_eV": 3.85, "resistivity_times_mean_free_path_along_best_axis_1e-16_ohm_m2": 22.4, "resistivity_times_mean_free_path_along_worst_axis_1e-16_ohm_m2": 25.2}, "ground_state": {"method": "r²SCAN", "program": "dft", "energy_above_hull_meV_per_atom": 4, "magnetic_order": "none"}, "notes_on_the_results": {"notes": ["The plasma frequency is 3.69 eV in the ab plane and 3.85 along c, with a root mean square of 3.74. On their own k-mesh, these sums have 0.21 states per eV and atom at the Fermi level.", "The resistivity times λ is 25.2 × 10⁻¹⁶ Ω m² in the ab plane and 22.4 along c, with a harmonic mean of 24.2."]}, "run_times": {"this_property": ["r²SCAN single point with band energies, 2 runs (8 atoms, 384 k-points): 16 s (bands at 65 k-points) and 19 s (bands at 160 k-points) on 4 vCPUs (AMD EPYC).", "r²SCAN single point with band energies, 3 runs (8 atoms, 384 k-points): from 10 s (bands at 369 k-points) to 15 s (bands at 320 k-points) on 16 vCPUs (AMD EPYC), summing to 37 s.", "BoltzTraP2, band interpolation and Boltzmann transport, 3 runs (8 atoms, 7 bands): from 8 s (65 irreducible k-points) to 9 s (369 irreducible k-points) on 4 vCPUs (Intel Xeon), summing to 26 s.", "Together these used 14 vCPU-minutes."]}}